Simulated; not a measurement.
{"formula": "CaPt(PO4)2", "space_group": "P-3", "property": "electric field gradients and quadrupole couplings", "method": {"name": "r²SCAN", "program": "dft", "known_error": "In our tests on 74 crystals, 83 quadrupole couplings of various elements lay typically 10% from the measured ones, and within 25% four times in five, though small ones can be far off."}, "notes": ["The gradients are for atoms at rest. Vzz is the tensor's principal value of largest size. A coupling is the size of eQVzz/h, for the isotope's tabulated quadrupole moment Q (Stone, IAEA, INDC(NDS)-0833, 2021). A site's number counts its element's sites in the structure's order.", "Spin–orbit coupling is left out, which can move the gradients at and beside Pt. In our tests it moved some heavy elements' by next to nothing, and Bi's in Bi₂Se₃ by over half.", "The remaining notes are on the crystal's structure and ground state.", "In our tests on compounds of Rh, Ir, Pd, Pt or Au with oxygen or a halogen, the gap in r²SCAN was typically 30 to 50% narrower than HSE06's, which may itself be too wide."], "structure": {"cell": {"a": 4.709, "c": 7.213}, "sites": [["Ca", "1a", 0, 0, 0], ["Pt", "1b", 0, 0, 0.5], ["P", "2d", "1/3", "2/3", 0.2553], ["O", "2d", "1/3", "2/3", 0.0465], ["O", "6g", 0.0369, 0.3375, 0.3206]], "relaxed_in": "r²SCAN", "starting_structure": "a calculated one from the Alexandria database"}, "values": {"sites": {"Ca": {"Vzz_1e21_V_per_m2": 0.97, "asymmetry": 0.0, "isotope": "43Ca", "quadrupole_coupling_size_MHz": 0.952, "highest_NQR_line_MHz": 0.204}, "Pt": {"Vzz_1e21_V_per_m2": null}, "P": {"Vzz_1e21_V_per_m2": -3.08, "asymmetry": 0.0}, "O1": {"Vzz_1e21_V_per_m2": 6.92, "asymmetry": 0.0, "Vzz_axis": "along c (towards a neighbouring P)", "isotope": "17O", "quadrupole_coupling_size_MHz": 4.29, "highest_NQR_line_MHz": 1.29}, "O2": {"Vzz_1e21_V_per_m2": 13.0, "asymmetry": 0.51, "Vzz_axis": "at 28° to its shortest bond (to P)", "isotope": "17O", "quadrupole_coupling_size_MHz": 8.04, "highest_NQR_line_MHz": 2.3}}}, "ground_state": {"method": "r²SCAN", "program": "dft", "energy_above_hull_meV_per_atom": 62, "magnetic_order": "none"}, "notes_on_the_results": {"notes": ["In 10²¹ V/m², Vzz comes out as −2.43 (asymmetry 0.00) at Pt. That isn't given as a value, since it's what is left of large parts that cancel, on which our codes have disagreed.", "By Löwdin's projections, O1's p orbital along the axis of Vzz holds 1.57 electrons, and the two across it 1.74 each on average; O2's p orbital along the axis of Vzz holds 1.47 electrons, and the two across it 1.78 each on average. These counts move charge from anions to cations, so they compare only between sites with like neighbours, and to about 0.03 electron. In our tests such counts followed large changes of a gradient, but not always those of about 10%."]}, "run_times": {"this_property": ["r²SCAN single point with electric field gradients (12 atoms, 320 k-points): 11 s on 4 vCPUs (AMD EPYC).", "r²SCAN single point (12 atoms, 320 k-points): 15 s on 4 vCPUs (AMD EPYC).", "Together these used 1.7 vCPU-minutes."]}}